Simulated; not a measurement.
{"formula": "Rb2NaAl6F21", "space_group": "C2", "property": "point defect", "of": {"defect": "Al on Na's site"}, "method": {"name": "r²SCAN supercell at one k-point, searched from several starting structures in PBEsol, corrected for its size, and set against HSE06's band edges", "program": "VASP 6.6.1, with our DFT code for the band edges and the permittivity, and pydefect 0.10.1 for the correction"}, "notes": ["The remaining notes are on the crystal's structure and ground state.", "The gap of a halide in r²SCAN is typically 25 to 35% too narrow, by our tests."], "caution": "Some of these results are doubtful; see the notes after them.", "values": {"host_band_gap_eV": 9.56, "stable_charges": [2, 0], "further_charges_may_be_stable": true, "transition_levels": [{"charges": "+2/0", "above_valence_band_eV": 7.59, "below_conduction_band_eV": 1.97}], "formation_energy_with_fermi_level_at_valence_band_top_eV": {"+2": -12.14, "+1": -4.18, "0": 3.04}, "formation_energy_with_fermi_level_in_mid_gap_eV": -2.58, "growth_for_these_energies": {"favours_the_defect": "most", "chemical_potentials_from_elements_at_0_K_eV": {"Al": 0.0, "Na": -1.3}, "in_equilibrium_with": ["elemental Al", "solid AlF₃ from the Materials Project", "solid Rb₂NaAl₃F₁₂ from the Materials Project", "solid RbAlF₄ from the Materials Project"]}, "opposite_growth": {"chemical_potentials_from_elements_at_0_K_eV": {"Al": -12.21, "Na": -5.11}, "in_equilibrium_with": ["F₂ gas at 1000 K and 1 bar", "solid AlF₃ from the Materials Project", "solid Na₅Al₃F₁₄ from the Materials Project"], "adds_to_formation_energy_eV": 8.4}, "capture_of_a_carrier": {"charge_before": 0, "captures": "hole", "zero_phonon_line_eV": 7.22, "relaxation_energy_eV": 2.35, "mean_phonon_energy_meV": 49, "huang_rhys_factor": 48.4, "classical_barrier_to_nonradiative_capture_eV": 2.53, "emission_peak_if_radiative_eV": 4.87, "emission_width_at_300_K_eV": 0.93}}, "structure": {"cell": {"a": 12.044, "b": 6.976, "c": 10.148, "beta": 113.19}, "sites": [["Rb", "4c", 0.1369, 0, 0.9066], ["Na", "2a", 0, 0.4787, 0], ["Al", "4c", 0.0635, 0.4653, 0.6909], ["Al", "4c", 0.1867, 0.7162, 0.3069], ["Al", "4c", 0.1867, 0.2156, 0.3099], ["F", "2b", 0, 0.5127, 0.5], ["F", "4c", 0.0347, 0.6492, 0.2863], ["F", "4c", 0.0525, 0.2841, 0.3395], ["F", "4c", 0.1076, 0.224, 0.1252], ["F", "4c", 0.1231, 0.4226, 0.8757], ["F", "4c", 0.1454, 0.9649, 0.3118], ["F", "4c", 0.1401, 0.7172, 0.12], ["F", "4c", 0.1603, 0.2835, 0.6642], ["F", "4c", 0.1754, 0.6498, 0.7119], ["F", "4c", 0.2305, 0.7047, 0.4989], ["F", "4c", 0.2308, 0.4658, 0.3133]], "relaxed_in": "r²SCAN", "starting_structure": "a calculated one from the Open Quantum Materials Database"}, "ground_state": {"method": "r²SCAN", "program": "our DFT code", "energy_above_hull_meV_per_atom": 1, "magnetic_order": "none"}, "notes_on_the_results": {"notes": ["By its imaginary polar vibration the perfect crystal would distort at 0 K, and these numbers are for the undistorted form.", "Charges from +2 to 0 were calculated, in a supercell of 90 atoms whose images lie 10.1 Å apart. There, at one mean-value k-point, away from Γ, VASP relaxed eleven defect structures with PBEsol, and then, with r²SCAN, the best at each charge that the defect held. A relaxation stops, often at its first step in the second functional, once it is predicted to gain under 4 meV more in the first or 8 meV in the second, and that gain is counted. One that runs out of steps may have up to 50 meV left. The size correction (after Kumagai and Oba) uses a static permittivity taken as 4.8 to 11.7 by axis. In our DFT code's perturbation theory with r²SCAN a polar vibration is imaginary, at 25i cm⁻¹, so the crystal has no static permittivity of its own, and that vibration is taken as real and very soft.", "Aligned by the mean electrostatic potential, HSE06's valence-band top lies 1.14 eV below r²SCAN's, and its conduction-band bottom 0.19 eV above r²SCAN's, whose gap is 8.24 eV with the supercell's settings. Unless it is said below, a deep level stays put while those edges move, so its depth changes by that edge's shift.", "The level (+2/0) takes more than one electron at once (negative U), and there the charge +1 lies 0.37 eV higher.", "At a charge of +2, it has 6 F at 1.85 Å, where Na had 6 F at 2.27 to 2.34 Å. At a charge of 0, it has 4 F at 2.03 to 2.46 Å, where Na had 6 F at 2.27 to 2.34 Å (of which 2 F are now 2.81 to 2.93 Å away), and lies 0.3 Å off the site.", "These energies put the crystal 1 meV per atom above its competing phases of other formulas, which is within the functional's error, so it is taken as level with them, which narrows the chemical potentials' range or fixes them.", "At a charge of 0 the defect can capture a hole from the valence-band top, which frees 7.22 eV. The atoms then move, by 4.2 amu^½ Å in mass-weighted distance, and give 2.35 eV to phonons, so the emission peaks at 4.87 eV. Of that relaxation, 0.71 eV is the correction for the cell's size, mostly for the ions' polarisation beyond it. The motion and its forces are only those within the cell. By the forces that set off that motion, the phonons' mean energy is 49 meV, and so the Huang–Rhys factor is 48. That makes the band 0.79 eV wide at half its height in the cold, and 0.93 eV at 300 K. The two states' parabolas cross 2.5 eV up, which is the classical barrier to capture without light. Any error in HSE06's gap passes into these energies. This capture is at the level (+1/0), 7.22 eV above the valence-band top and 2.34 eV below the conduction-band bottom. That isn't among the levels above, since the state at a charge of +1 misses being stable by 0.37 eV where it comes nearest. In that state, with one unpaired electron and 60% of the atoms' spin on one Al, it has 4 F at 1.82 to 2.06 Å, where Na had 6 F at 2.27 to 2.34 Å (of which 2 F are now 2.57 to 2.86 Å away), and lies 0.4 Å off the site. Stiff modes rule the phonons' mean energy, so the Huang–Rhys factor is a lower bound. The hole is taken from its band's edge, though by this method it first traps itself in this crystal, by 1.97 eV, which would lower the zero-phonon line by as much. In our tests in GaN, this method's emission peaks were 0.15 to 0.9 eV too low.", "No run was made at a negative charge, since the search stops where PBEsol shows no level of the defect's own for more electrons, so such a state isn't ruled out.", "F₂ is taken as no richer than at 1000 K and 1 bar, and all else is at 0 K. With the Fermi level less than 6.07 eV above the valence-band top its energy is below zero, so it would form until it had pushed the Fermi level back.", "Only the nearest neighbours are listed, so longer bonds may be left out. HSE06 often makes so wide a gap too narrow, by a few tenths of an eV or, in the widest, by over 2 eV, so levels may lie further from one edge or both than is given, and one just inside the true gap may be missed. The edges' error also passes into the formation energies of charged states, and of those with a shallow or localised carrier."], "on_the_method": {"known_error": "This sort of defect wasn't checked systematically, but donors' levels deeper than 0.1 eV were 0.4 eV from measured ones on average, and anion vacancies' 0.6 eV; formation energies were 0.5 eV off for Schottky and Frenkel pairs, nearly all in halides, and a like calculation of neutral oxygen vacancies was 0.8 eV off."}}, "run_times": {"this_property": ["Our DFT code, r²SCAN single point (30 atoms, 24 k-points): 16 s on 4 vCPUs (Intel Xeon).", "Our DFT code, HSE06 single point with band energies (30 atoms, 15 k-points, bands at 1 k-point): 95 s on 16 vCPUs (Intel Xeon).", "Our DFT code, r²SCAN single point with band energies (30 atoms, 63 k-points, bands at 4 k-points): 8 s on 16 vCPUs (AMD EPYC).", "Our DFT code, r²SCAN DFPT Γ-point phonons, permittivity and Born charges with their ground state (30 atoms, 24 k-points, further k-points of its own for the field's response): 1.7 min on 16 vCPUs (Intel Xeon).", "pydefect, finite-size charge corrections, 10 runs: 2 s each on 4 vCPUs, summing to 20 s.", "Its runs, timed or not, include those on the perfect crystal, and any on an element, but not those behind its hull of competing phases."]}}